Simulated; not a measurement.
{"material": "amorphous Hf₀.₉La₀.₁O₁.₉₅ on Si₃Ge", "family": "amorphous insulators on silicon, germanium and other cubic channels", "design": {"channel": "Si3Ge", "host": "Hf", "guest": "La", "share": 0.1, "nitrogen": 0}, "what": "one cell of amorphous Hf₀.₉La₀.₁O₁.₉₅", "formula": "Hf32La4O70", "method": "Quenched from the melt with the learned potential PET-MAD, which also gave the vibrations, and relaxed with its cell in r²SCAN (our DFT code). The gap with vibrations is from one snapshot, so its difference from the gap at rest is noisy. A gap is at Γ. It passes over one filled level for every 20 anions, and up to as many empty ones that are spread over fewer than ten atoms. The optical permittivity is from r²SCAN in VASP.", "check_against_measurements": {"summary": "This method failed its check, against internal photoemission from one group on 12 channels and photoemission from seven groups on silicon. Between channels, a change in the insulator's conduction edge over the channel's valence edge was 0.68 eV off (root mean square), where 0.5 was allowed and predicting no change gives 0.70. A change of insulator was 0.69 eV off for electrons, against 0.64, and 0.87 for holes, against 0.92. Without silica, both were about twice as far off as predicting no change. Against internal photoemission, the conduction edges of insulators other than silica lay 0.5 eV too low on silicon, on average, and 0.5 eV too high on germanium. Barriers for holes were 0.7 eV too high on average, and Al₂O₃'s and HfO₂'s on silicon 0.9 to 2.3 eV too high. Nine of the alloy channels weren't compared, SiGe among them. The channel's gap, which the barrier for electrons subtracts, is unchecked, as are the density, the permittivity and the bonds.", "properties": {}}, "caveats": ["By our own rule, a cell is partly crystallised if its cations' strongest Bragg peak is over half a perfect crystal's. Glassy ones have 0.15 to 0.4 of it, and some lie between.", "The hybrid's gaps of these glasses can miss those of real films by about 2 eV either way. Silica's is 9.9 eV against a measured 8.9 (Afanas'ev and Stesmans, 2000)."], "quench_ps": 13.8, "partly_crystallised": false, "density_g_cm3": 8.533, "optical_permittivity_zz": 4.015, "gap_ev": {"r2scan": 4.637, "hse06": 5.703, "dielectric_dependent_pbe0": 6.445, "dielectric_dependent_pbe0_with_vibrations": 6.092}, "cations": {"Hf": {"anions_around": 6.344, "median_bond_angstrom": 2.101}, "La": {"anions_around": 7.75, "median_bond_angstrom": 2.532}}, "largest_force_left_ev_angstrom": 0.021, "structure_from_learned_potential": {"lattice_angstrom": [[11.28, 0.0, 0.0], [0.0, 11.28, 0.0], [0.0, 0.0, 11.28]], "sites_fractional": [["Hf", 0.772, 0.0743, 0.9104], ["O", 0.1699, 0.8701, 0.8803], ["O", 0.5668, 0.1141, 0.4966], ["Hf", 0.091, 0.432, 0.129], ["O", 0.3515, 0.1642, 0.5898], ["O", 0.5992, 0.8579, 0.6294], ["O", 0.1169, 0.4267, 0.3964], ["La", 0.6197, 0.6356, 0.554], ["O", 0.6105, 0.2971, 0.6744], ["O", 0.8079, 0.4893, 0.4995], ["O", 0.486, 0.8224, 0.1729], ["O", 0.0767, 0.2854, 0.789], ["O", 0.6187, 0.1787, 0.9031], ["O", 0.0434, 0.0824, 0.1016], ["Hf", 0.7813, 0.348, 0.616], ["Hf", 0.0877, 0.8802, 0.7091], ["La", 0.727, 0.8994, 0.1927], ["O", 0.6779, 0.7238, 0.7961], ["Hf", 0.1217, 0.4578, 0.8377], ["Hf", 0.2511, 0.0678, 0.4759], ["O", 0.7073, 0.2776, 0.2301], ["Hf", 0.4895, 0.2812, 0.5294], ["Hf", 0.8348, 0.3956, 0.9026], ["O", 0.191, 0.9256, 0.5579], ["O", 0.1237, 0.1839, 0.5741], ["O", 0.2403, 0.6119, 0.8293], ["O", 0.3968, 0.6083, 0.0398], ["Hf", 0.24, 0.2208, 0.731], ["O", 0.8394, 0.0538, 0.2934], ["O", 0.2456, 0.4034, 0.7145], ["O", 0.3194, 0.0853, 0.3045], ["O", 0.1148, 0.1272, 0.3619], ["Hf", 0.2944, 0.7342, 0.9479], ["Hf", 0.1221, 0.0361, 0.9416], ["O", 0.0356, 0.6027, 0.0896], ["La", 0.5911, 0.6275, 0.9546], ["O", 0.4407, 0.4913, 0.2427], ["O", 0.8364, 0.26, 0.7818], ["O", 0.7267, 0.998, 0.7538], ["Hf", 0.5147, 0.6663, 0.2658], ["Hf", 0.7402, 0.1335, 0.4253], ["O", 0.2511, 0.3179, 0.176], ["Hf", 0.7496, 0.4256, 0.342], ["Hf", 0.3616, 0.4414, 0.0949], ["Hf", 0.4084, 0.1324, 0.9503], ["La", 0.0247, 0.5742, 0.5338], ["O", 0.3996, 0.7104, 0.6218], ["Hf", 0.5772, 0.8891, 0.8131], ["O", 0.665, 0.311, 0.4609], ["O", 0.8199, 0.712, 0.6007], ["Hf", 0.1849, 0.1548, 0.1977], ["Hf", 0.8032, 0.8943, 0.6316], ["Hf", 0.038, 0.2782, 0.4369], ["O", 0.1278, 0.7296, 0.6285], ["Hf", 0.8573, 0.6281, 0.1244], ["O", 0.2884, 0.0421, 0.0788], ["O", 0.1373, 0.0596, 0.755], ["O", 0.1289, 0.7219, 0.3844], ["O", 0.225, 0.7898, 0.1058], ["O", 0.9501, 0.0656, 0.8742], ["O", 0.5101, 0.1066, 0.102], ["O", 0.2076, 0.5458, 0.2179], ["O", 0.875, 0.4872, 0.2252], ["O", 0.482, 0.5077, 0.8134], ["O", 0.9297, 0.7712, 0.1981], ["O", 0.6312, 0.5518, 0.3529], ["O", 0.8219, 0.2565, 0.0195], ["O", 0.7448, 0.9565, 0.4774], ["O", 0.4734, 0.4668, 0.5745], ["Hf", 0.8837, 0.1825, 0.1838], ["O", 0.7495, 0.0797, 0.0927], ["O", 0.4664, 0.3167, 0.0216], ["O", 0.2345, 0.1729, 0.9154], ["O", 0.5929, 0.7729, 0.3924], ["O", 0.9579, 0.983, 0.6286], ["O", 0.8748, 0.2673, 0.3638], ["O", 0.2445, 0.5625, 0.5317], ["O", 0.453, 0.776, 0.887], ["O", 0.683, 0.6777, 0.1463], ["O", 0.9655, 0.3475, 0.587], ["O", 0.5832, 0.0043, 0.3002], ["O", 0.377, 0.914, 0.4419], ["O", 0.8294, 0.1682, 0.5736], ["O", 0.2119, 0.4426, 0.9933], ["Hf", 0.5511, 0.3459, 0.828], ["Hf", 0.6352, 0.2434, 0.0745], ["O", 0.9909, 0.5474, 0.7558], ["O", 0.4066, 0.2503, 0.8044], ["O", 0.0353, 0.2806, 0.2067], ["O", 0.3663, 0.3295, 0.4142], ["Hf", 0.2977, 0.4866, 0.3747], ["O", 0.4471, 0.0054, 0.8443], ["Hf", 0.1131, 0.7127, 0.209], ["Hf", 0.4309, 0.9861, 0.2054], ["Hf", 0.5525, 0.9324, 0.4727], ["Hf", 0.3551, 0.5503, 0.6838], ["O", 0.757, 0.4792, 0.7475], ["O", 0.683, 0.9166, 0.958], ["O", 0.9299, 0.8117, 0.7779], ["O", 0.8226, 0.59, 0.9507], ["Hf", 0.9749, 0.1603, 0.7001], ["O", 0.3714, 0.6649, 0.3723], ["O", 0.9956, 0.4112, 0.9725], ["Hf", 0.2692, 0.7592, 0.5035], ["Hf", 0.8461, 0.6574, 0.7779], ["O", 0.6629, 0.4063, 0.9699]]}, "structure_after_r2scan": {"lattice_angstrom": [[11.112, 0.155, 0.121], [0.155, 11.192, -0.088], [0.121, -0.088, 11.564]], "sites_fractional": [["Hf", 0.7685, 0.0643, 0.9076], ["O", 0.1658, 0.8699, 0.884], ["O", 0.5747, 0.1151, 0.4921], ["Hf", 0.0858, 0.4339, 0.128], ["O", 0.3531, 0.1669, 0.5861], ["O", 0.6008, 0.8596, 0.6236], ["O", 0.1156, 0.4199, 0.4016], ["La", 0.6196, 0.6365, 0.5504], ["O", 0.613, 0.2925, 0.6722], ["O", 0.806, 0.4897, 0.496], ["O", 0.4857, 0.8196, 0.1739], ["O", 0.075, 0.2863, 0.7924], ["O", 0.6195, 0.1773, 0.9036], ["O", 0.044, 0.0749, 0.1045], ["Hf", 0.7814, 0.3524, 0.6146], ["Hf", 0.0866, 0.8809, 0.7155], ["La", 0.7268, 0.8972, 0.1896], ["O", 0.667, 0.7188, 0.7908], ["Hf", 0.1231, 0.46, 0.8435], ["Hf", 0.2508, 0.0659, 0.4784], ["O", 0.7088, 0.2858, 0.2221], ["Hf", 0.494, 0.2822, 0.5294], ["Hf", 0.837, 0.3918, 0.8977], ["O", 0.1853, 0.9277, 0.561], ["O", 0.123, 0.1822, 0.5798], ["O", 0.236, 0.6121, 0.8337], ["O", 0.3886, 0.6068, 0.0369], ["Hf", 0.2434, 0.2187, 0.7336], ["O", 0.8376, 0.0534, 0.2867], ["O", 0.246, 0.4028, 0.7164], ["O", 0.3166, 0.074, 0.3052], ["O", 0.1153, 0.1336, 0.3654], ["Hf", 0.2864, 0.7342, 0.9525], ["Hf", 0.1225, 0.0385, 0.9435], ["O", 0.0391, 0.61, 0.0857], ["La", 0.5854, 0.6298, 0.9558], ["O", 0.4393, 0.4957, 0.2379], ["O", 0.8325, 0.2565, 0.7776], ["O", 0.7221, 0.9946, 0.7523], ["Hf", 0.5176, 0.6655, 0.2682], ["Hf", 0.7515, 0.1319, 0.4264], ["O", 0.254, 0.3169, 0.181], ["Hf", 0.7554, 0.4233, 0.3394], ["Hf", 0.3586, 0.4419, 0.0971], ["Hf", 0.41, 0.1364, 0.9513], ["La", 0.0238, 0.5737, 0.5417], ["O", 0.3986, 0.7101, 0.6245], ["Hf", 0.5717, 0.8858, 0.807], ["O", 0.671, 0.3104, 0.4593], ["O", 0.8251, 0.7087, 0.6037], ["Hf", 0.184, 0.155, 0.2006], ["Hf", 0.8029, 0.8916, 0.6292], ["Hf", 0.0323, 0.2773, 0.4505], ["O", 0.1299, 0.7298, 0.6329], ["Hf", 0.8573, 0.6243, 0.119], ["O", 0.2911, 0.0469, 0.0785], ["O", 0.142, 0.0584, 0.7576], ["O", 0.1293, 0.723, 0.3862], ["O", 0.2166, 0.7942, 0.1112], ["O", 0.9511, 0.0629, 0.8753], ["O", 0.514, 0.1086, 0.0991], ["O", 0.1994, 0.5455, 0.2211], ["O", 0.8827, 0.4865, 0.2207], ["O", 0.4793, 0.5072, 0.8135], ["O", 0.9179, 0.7696, 0.1998], ["O", 0.6302, 0.5479, 0.353], ["O", 0.8236, 0.2563, 0.0154], ["O", 0.7544, 0.9565, 0.4776], ["O", 0.4822, 0.4675, 0.5824], ["Hf", 0.8844, 0.1795, 0.1763], ["O", 0.7542, 0.076, 0.0863], ["O", 0.4665, 0.3187, 0.0187], ["O", 0.2337, 0.1742, 0.9154], ["O", 0.5988, 0.7739, 0.3884], ["O", 0.956, 0.9827, 0.6369], ["O", 0.8804, 0.2668, 0.3564], ["O", 0.2472, 0.5593, 0.5325], ["O", 0.4439, 0.7807, 0.891], ["O", 0.6795, 0.6697, 0.1462], ["O", 0.9677, 0.3627, 0.5948], ["O", 0.5794, 0.0017, 0.2986], ["O", 0.3786, 0.9143, 0.456], ["O", 0.8514, 0.1759, 0.5625], ["O", 0.2106, 0.4378, 0.9962], ["Hf", 0.5534, 0.3452, 0.8252], ["Hf", 0.6372, 0.2466, 0.0713], ["O", 0.9915, 0.5478, 0.7614], ["O", 0.4079, 0.251, 0.8063], ["O", 0.0341, 0.2779, 0.1893], ["O", 0.3786, 0.3374, 0.4131], ["Hf", 0.2945, 0.4883, 0.373], ["O", 0.4428, 0.0091, 0.8411], ["Hf", 0.1071, 0.7157, 0.2138], ["Hf", 0.4328, 0.9885, 0.1979], ["Hf", 0.5559, 0.9337, 0.4686], ["Hf", 0.3543, 0.5503, 0.6857], ["O", 0.7584, 0.4794, 0.7461], ["O", 0.6765, 0.9113, 0.9506], ["O", 0.9255, 0.8122, 0.7793], ["O", 0.8181, 0.5951, 0.9484], ["Hf", 0.9777, 0.1586, 0.7046], ["O", 0.3736, 0.6639, 0.3781], ["O", 0.9909, 0.4181, 0.9747], ["Hf", 0.2685, 0.7597, 0.5068], ["Hf", 0.8425, 0.6582, 0.7807], ["O", 0.6628, 0.4079, 0.9635]]}, "run_times": ["r²SCAN and HSE06 on the channel's crystal in our DFT code (8 atoms): 120 s on 16 vCPUs (Intel Xeon).", "melt, quench and vibrations of the glass with PET-MAD, 6 runs (106 atoms): 1,339 to 1,938 s each on 4 vCPUs (AMD EPYC).", "r²SCAN relaxation of the glass in our DFT code, 6 runs (106 atoms): 173 to 441 s each on 16 vCPUs (AMD EPYC, Intel Xeon).", "levels of the glass in our DFT code, once with HSE06 and twice with dielectric-dependent PBE0, 6 runs (106 atoms): 516 to 2,639 s each on 16 vCPUs (AMD EPYC, Intel Xeon).", "melt and quench of the insulator on the channel with PET-MAD, 10 runs (216 atoms): 539 to 1,127 s each on 16 vCPUs (AMD EPYC, Intel Xeon).", "r²SCAN relaxation of the stack in our DFT code, 10 runs (216 atoms): 195 to 488 s each on 16 vCPUs (AMD EPYC, Intel Xeon)."]}